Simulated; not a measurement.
{"formula": "RbGaPaCl6", "space_group": "P-31c", "property": "orbital make-up of the electronic states", "method": {"name": "r²SCAN+rVV10, with Löwdin's projections of the states", "program": "our DFT code", "known_error": "In our tests on 61 crystals, our DFT code and VASP agreed within 0.05 eV on a centre and 1 point on a share nine times in ten, but another choice of orbitals often changes a share by 10 to 60% of itself, and typically moves a centre by 0.1 eV, or by 0.3 for an early metal's d and 0.7 for a metal's p."}, "notes": ["Our DFT code projects the states on free atoms' orbitals, made orthogonal by Löwdin's method, and our own script averages over energy, so counts and shares are approximate.", "A shell's centre is the mean energy of the middle 80% of its filled states, over all its element's atoms, and its marks are the means around their 10% and 90% points. Its count includes its share of the bonds, so a formally empty shell has one too.", "Energies are from the valence-band top, and states are counted down to −12 eV, or −17 for Rb 4p, Ga 4s, Ga 4p, Pa 6d and Cl 3p. A shell may have gaps between its marks, so its centre is a mean and needn't be a level. Weight in a distant band can pull a mark far out, and the centre too.", "In reality the 5f states of Pa are much changed by spin–orbit coupling and by correlation, which are left out, so their figures are only a rough guide.", "The shares of the highest filled and the lowest empty state are means over any states that are degenerate with them. Those within 0.3 eV can differ, since a flatter band nearby can outweigh that state.", "The rest of the states lies in shells that aren't named, such as most elements' outer s, or in no orbital, as between the atoms. Most metals' empty p shells aren't projected on, so their neighbours' counts and shares take in part of that weight.", "The d shell of Pa is wide enough to take in part of the neighbours' states, so its weight in the filled states can be too high.", "These states are calculated without spin–orbit coupling, which would split Rb 4p.", "The remaining notes are on the crystal's structure and ground state.", "Few compounds of Pa have been made, so a missing competing phase is likelier than usual.", "A partly filled 5f shell has several states in r²SCAN, and a calculation can end in one that is up to 0.1 eV per atom above the lowest, with another gap and another ranking of the magnetic orders.", "r²SCAN puts the filled 5f levels of protactinium too high and the empty ones too low, so the real gap may be much wider than r²SCAN's, as it was by 1.5 to 2 eV in our tests of three dioxides.", "With spin–orbit coupling a gap in r²SCAN+rVV10 is usually too narrow, so it needn't be nearer the real one than the gap without.", "r²SCAN+rVV10 can choose the wrong magnetic order, or give one to a crystal that really has none."], "caution": "The crystal's structure or ground state is in some doubt; see the notes after the results.", "structure": {"cell": {"a": 7.774, "c": 11.186}, "sites": [["Rb", "2c", "1/3", "2/3", 0.25], ["Ga", "2b", 0, 0, 0], ["Pa", "2d", "2/3", "1/3", 0.25], ["Cl", "12i", 0.0595, 0.3772, 0.6165]], "relaxed_in": "r²SCAN+rVV10", "starting_structure": "a calculated one from the Alexandria database"}, "values": {"filled_shells": {"Rb 4p": {"electrons_per_atom": 6.0, "centre_eV": -11.27, "lower_mark_eV": -11.3, "upper_mark_eV": -11.3}, "Ga 4s": {"electrons_per_atom": 2.0, "centre_eV": -4.43, "lower_mark_eV": -6.4, "upper_mark_eV": -2.3}, "Ga 4p": {"electrons_per_atom": 0.7, "centre_eV": null, "lower_mark_eV": null, "upper_mark_eV": -3.9}, "Pa 6d": {"electrons_per_atom": 2.2, "centre_eV": null, "lower_mark_eV": null, "upper_mark_eV": -4.0}, "Pa 5f": {"electrons_per_atom": 1.8, "centre_eV": -1.58, "lower_mark_eV": -4.1, "upper_mark_eV": 0.0}, "Cl 3p": {"electrons_per_atom": 5.4, "centre_eV": -4.07, "lower_mark_eV": -5.2, "upper_mark_eV": -3.2}}, "shares_within_0.3_eV_of_the_valence_band_top_percent": {"Pa 5f": 100}, "shares_within_0.3_eV_of_the_conduction_band_bottom_percent": {"Pa 5f": 84, "Cl 3p": 9, "Ga 4p": 3, "the rest": 4}, "shares_of_the_highest_filled_state_percent": {"Pa 5f": 100}, "shares_of_the_lowest_empty_state_percent": {"Pa 5f": 82, "Ga 4p": 7, "Cl 3p": 6, "Pa 6d": 1, "the rest": 4}, "other_spins_edge_below_the_valence_band_top_eV": 2.02, "other_spins_edge_above_the_conduction_band_bottom_eV": 0.3, "top_and_bottom_have_opposite_spins": false}, "ground_state": {"method": "r²SCAN+rVV10", "program": "our DFT code", "energy_above_hull_meV_per_atom": 93, "magnetic_order": "ferromagnetic", "kind_of_order_is_decided_in_this_method": false}, "notes_on_the_results": {"notes": ["Part of Ga 4p lies far down, among the s bands, which pull its lower mark down to −16.1 eV, and can pull its centre too, which comes out at −6.46 eV, so neither is given as a value.", "Part of Pa 6d lies far down, among the s bands, which pull its lower mark down to −16.4 eV, and can pull its centre too, which comes out at −6.92 eV, so neither is given as a value.", "The highest energy at which Rb 4p holds most of the states is −11.25 eV, and the next band begins 4.75 eV above that.", "The remaining notes are on the crystal's structure and ground state.", "The ground state's moments on protactinium are the spins alone, without the orbital moments that spin–orbit coupling brings. The real moments on protactinium, and their order, may be quite different, or they may vanish.", "The magnetic order is undecided, since the lowest states are too close to rank with confidence. The spins lie 7.2 Å or more apart and hardly couple, so they would be paramagnetic at all but the lowest temperatures."]}, "run_times": {"this_property": ["Our DFT code, r²SCAN+rVV10 single point with density of states (18 atoms, 48 k-points, 405-point k-mesh for the density of states, spin-polarised): 89 s on 16 vCPUs (Intel Xeon)."]}}